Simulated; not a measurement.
{"title": "On bare hexagonal La₂O₃(0001), one La atom takes 1 CH₃COO", "sort": "removal by an acid", "process": "A model of a step in thermal atomic layer etching. Materials and reagents are varied systematically, so this pair needn't be a known or workable etch.", "surface": "bare hexagonal La₂O₃(0001). The reacting atom is one of the top La atoms, chosen for its low coordination. It starts with 6 O as neighbours.", "notation": "Each energy is that of its equation's right side less the left, so it's negative where energy is released. What isn't in square brackets is a gas.", "series": [{"series": "On oxides, a metal atom takes 1 CH₃COO", "what_changes": "the surface", "here": "bare hexagonal La₂O₃(0001)"}, {"series": "On bare hexagonal La₂O₃(0001), one La atom takes 1 of an anionic ligand", "what_changes": "the ligand", "here": "CH₃COO"}, {"series": "On bare hexagonal La₂O₃(0001), one La atom takes one CH₃COO after another", "what_changes": "their number", "here": 1}], "method": {"slab": "The slab was cut from the bulk crystal, with 2 layers of five planes, of which the lowest is held. Its back is bare and relaxed. For this record DFT relaxed all but the 45 held atoms of the slab's 90 (La₃₆O₅₄), in a periodic cell of 11.79 by 11.79 Å at 120° (1.20 nm²) that is 30 Å high.", "dft": "Plane-wave PAW DFT in our DFT code, with a cutoff of 570 eV (around which the plane waves fade out), a 2×2 mesh of k-points shifted from Γ by 0.5 and 0.5 of a step, Gaussian smearing of 0.02 eV and a dipole correction. Each gas is one molecule in a box, at the same cutoff. Structures were converged on r²SCAN+rVV10's own forces, to 0.03 eV/Å unless a doubt says otherwise, by our optimiser, in which a learned potential only chooses the next point. Each energy is then a single point with a search for lower electronic states, magnetic ones included. The values in HSE06-D3(BJ), rev-vdW-DF2, RPBE and ωB97M-V are such single points on r²SCAN+rVV10's structures, and not those methods' own minima or saddles. RPBE has no dispersion term, so can put a state that dispersion binds, as it does a large adsorbed molecule, far too high.", "search": "Each changed surface was searched with the potential PET-MAD-S 1.6, learned from r²SCAN without spin, with D3(BJ) added, in 432 relaxations from random starts, short hot dynamics, ligands placed anew, hops of anions and hops of protons. Only forms in which every ligand is whole and bonded to the reacting atom, and no other metal atom has moved by over 1.6 Å, were counted. Those counts include a deeper search, from new starts and with more moves of anions, for the surface with 1 CH₃COO on its La atom and 1 H on its O atoms. Molecules' shapes and spins were searched with the learned potential OrbMol-v2. DFT relaxed the lowest one or few of each, and its own lowest is given. A lower form may exist."}, "known_errors": ["This sort missed our check against whether acetylacetone etches oxide powders continuously, a little or not at all, which tests only an order. Over 9 cases, the energy of an atom's whole removal from one flat face in r²SCAN+rVV10 put 7 of 20 like pairs (35%) in the measured order, where the mark was 75% and chance gives 50%. So these energies alone don't tell which oxides an acid etches. No other acid was tested. Split afterwards, 4 of 6 pairs of one valence were right, but only 3 of the other 14. The likely reason is that these energies lack the entropy of the gas that is used up, and so favour a metal that takes more ligands.", "A search with twice the effort and another seed led DFT to a form of one of the changed surfaces over 0.1 eV lower in 11 of 46 repeated cases (by up to 1.33 eV). Those repeats were made without any deeper search. On halides, slabs with 1.5 to 2.1 times the atoms changed 12 cases' energies by 0.076 eV on average (2.1% of their mean size), and by at most 0.22. VASP, on the same structures and where it found the same total moments, changed 26 cases' energies by 0.035 eV on average (1.3% of their mean size), and by at most 0.18. A finer k-mesh changed 24 cases' energies by 0.007 eV on average (0.2% of their mean size), and by at most 0.08.", "With two or more ligands on the atom, one search alone can miss a far lower form. ", "Molecules and crystals passed our check of the changes between like cases, against measured or tabulated enthalpies, which include the vibrations that these energies lack. r²SCAN+rVV10's mean errors, with their shares of the enthalpies' mean size, were 0.17 eV (5%) for 19 sublimations of halides, 0.10 eV (9%) for 13 gaseous dimers and adducts, 0.31 eV (33%) for 9 gas reactions that each exchange two to four F for Cl (half of it from InF₃ alone) and 0.33 eV (35%) for 4 reactions that form gaseous acetylacetonates. In the first two groups its values mostly lie above the enthalpies. On r²SCAN+rVV10's structures the four shares were 4, 8, 50 and 52% in HSE06-D3(BJ); 11, 10, 39 and 46% in rev-vdW-DF2; 43, 42, 41 and 53% in RPBE; 4, 5, 35 and 24% in ωB97M-V.", "Energies are electronic ones, extrapolated to no smearing, with no zero-point, thermal or entropy terms and no spin–orbit coupling. They hold for this slab and coverage, and the slab's size wasn't varied for this case.", "These are differences between minima. No barrier was calculated, nor any decomposition of the ligands, and each gas is the one written molecule, though some would condense or form larger ones."], "values": [{"quantity": "energy to take up the last ligand from its acid", "definition": "[the starting surface] + CH₃COOH → [the surface with 1 CH₃COO on its La atom and 1 H on its O atoms]", "eV": {"r²SCAN+rVV10": -1.93, "HSE06-D3(BJ)": -1.99, "rev-vdW-DF2": -1.67, "RPBE": -0.89, "ωB97M-V": -1.97}, "agreement": "The 4 methods with dispersion agree on the sign, and span 0.32 eV, or 17% of r²SCAN+rVV10's value. RPBE, without dispersion, has the same sign as r²SCAN+rVV10."}], "states": {"about": "All of these are r²SCAN+rVV10's, unless a key names another method. An atom's number is its place in the cell, and a bonded neighbour is any atom within about 1.3 times the sum of the covalent radii. A slab's gap and edges are those of the whole thin slab at its k-points, surface states and underside included, so they aren't the material's own. Those points omit Γ, so they can overstate even the slab's gap, and serve only to compare states. The dipole is the whole cell's, and is positive where its positive end is on top. Numbers differ from state to state. Positions are those of the reacting atom, its ligands and their bonded neighbours, or of the atoms around a vacancy, with the vacuum along +z.", "each": [{"state": "the starting surface", "formula": "La₃₆O₅₄", "bonded_neighbours_Å": {"La78": "O87 2.35, O90 2.35, O86 2.35, O69 2.72, O70 2.72, O72 2.72"}, "bonds_that_tie_it_to_the_surface_Å": {"La78": [2.35, 2.35, 2.35, 2.72, 2.72, 2.72]}, "bader_charges_e": {"La78": 2.09}, "gap_eV": {"r²SCAN+rVV10": 4.45, "HSE06-D3(BJ)": 5.39}, "band_edges_from_the_vacuum_eV": {"r²SCAN+rVV10": {"highest_filled": -5.74, "lowest_empty": -1.29}, "HSE06-D3(BJ)": {"highest_filled": -6.37, "lowest_empty": -0.98}}, "dipole_e_Å": 0.01, "positions_Å": "O69 0.00 6.80 14.16; O70 1.96 10.20 14.16; O72 3.92 6.80 14.16; La78 1.96 7.94 15.67; O86 1.96 5.67 16.27; O87 0.00 9.07 16.27; O90 3.92 9.07 16.27"}, {"state": "the surface with 1 CH₃COO on its La atom and 1 H on its O atoms", "formula": "La₃₆C₂H₄O₅₆", "other_starts_relaxed_by_dft_lie_higher_by_eV": [0.01, 0.01, 0.02], "bonded_neighbours_Å": {"La78": "8 O at 2.32 to 2.91, C92 3.10", "H98": "O87 0.96"}, "bonds_that_tie_it_to_the_surface_Å": {"La78": [2.32, 2.39, 2.62, 2.65, 2.7, 2.91]}, "ligands'_bonds_to_metal_atoms_Å": ["CH₃COO: O91–La74 3.06, O91–La78 2.63, O94–La77 2.64, O94–La78 2.83"], "rise_from_its_starting_place_Å": 0.03, "bader_charges_e": {"La78": 2.13, "O91": -1.3, "O94": -1.3, "sum over the ligands": -0.83}, "gap_eV": {"r²SCAN+rVV10": 4.11, "HSE06-D3(BJ)": 5.13}, "band_edges_from_the_vacuum_eV": {"r²SCAN+rVV10": {"highest_filled": -5.42, "lowest_empty": -1.3}, "HSE06-D3(BJ)": {"highest_filled": -6.04, "lowest_empty": -0.91}}, "dipole_e_Å": 0.13, "positions_Å": "O69 -0.30 7.05 14.21; O70 1.84 10.11 14.28; O72 4.13 7.01 14.18; La74 -0.13 4.53 15.69; La77 4.01 4.53 15.69; La78 2.06 7.88 15.69; O86 1.92 5.54 15.21; O87 -0.01 9.13 16.71; O90 3.91 9.12 16.35; O91 0.99 6.55 17.70; C92 2.02 5.92 18.09; C93 1.83 4.83 19.12; O94 3.17 6.12 17.62; H95 1.53 3.91 18.60; H96 2.76 4.62 19.64; H97 1.04 5.08 19.81; H98 0.07 8.86 17.63"}, {"state": "CH₃COOH", "formula": "C₂H₄O₂", "bonded_neighbours_Å": {"H1": "O2 0.97"}, "bader_charges_e": {"H1": 0.59, "O5": -1.23}}]}, "run_times": ["r²SCAN+rVV10 relaxation in our DFT code, with the learned potential PET-MAD choosing the steps, 5 runs (90 to 98 atoms): 78 to 552 s each on 16 vCPUs (AMD EPYC, Intel Xeon).", "r²SCAN+rVV10 single point in our DFT code, with a search for lower electronic states, 5 runs (90 to 98 atoms): 175 to 434 s each on 16 vCPUs (AMD EPYC, Intel Xeon, Intel Xeon 6975P-C).", "search for low forms with the learned potential PET-MAD and D3(BJ), 4 runs (92 to 98 atoms): 1,084 to 3,362 s each on 16 vCPUs (AMD EPYC).", "search for low forms with the learned potential PET-MAD and D3(BJ) (90 atoms): 1,950 s on 32 vCPUs (AMD EPYC).", "rev-vdW-DF2 single point in our DFT code, with a search for lower electronic states, 2 runs (90 to 98 atoms): 117 to 433 s each on 16 vCPUs (AMD EPYC, Intel Xeon).", "RPBE single point in our DFT code, with a search for lower electronic states, 2 runs (90 to 98 atoms): 113 to 289 s each on 16 vCPUs (AMD EPYC, Intel Xeon 6975P-C).", "HSE06-D3(BJ) single point in our DFT code, with a search for lower electronic states (90 atoms): 36 s on one H200.", "ωB97M-V single point in our DFT code, with a search for lower electronic states (90 atoms): 90 s on one H200.", "a run of our DFT code that needed more memory, 2 runs (98 atoms): 608 to 2,694 s each on 16 vCPUs (AMD EPYC 9755, Intel Xeon 6975P-C).", "HSE06-D3(BJ) single point in our DFT code, with a search for lower electronic states (98 atoms): 31 s on one H100.", "ωB97M-V single point in our DFT code, with a search for lower electronic states (98 atoms): 95 s on one H100.", "search for a molecule's low forms with the learned potential OrbMol-v2 (8 atoms): 14 s on 8 vCPUs (Intel Xeon).", "r²SCAN+rVV10 relaxation of a molecule in our DFT code, with the learned potential OrbMol-v2 choosing the steps (8 atoms): 18 s on 16 vCPUs (AMD EPYC).", "r²SCAN+rVV10 single point of a molecule in our DFT code, with a search for lower electronic states (8 atoms): 40 s on 8 vCPUs (AMD EPYC).", "rev-vdW-DF2 single point of a molecule in our DFT code, with a search for lower electronic states (8 atoms): 25 s on 8 vCPUs (AMD EPYC).", "RPBE single point of a molecule in our DFT code, with a search for lower electronic states (8 atoms): 12 s on 8 vCPUs (AMD EPYC).", "HSE06-D3(BJ) single point of a molecule in our DFT code, with a search for lower electronic states (8 atoms): 28 s on 8 vCPUs (AMD EPYC).", "ωB97M-V single point of a molecule in our DFT code, with a search for lower electronic states (8 atoms): 117 s on 8 vCPUs (AMD EPYC)."]}